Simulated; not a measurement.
{"formula": "Be2B", "space_group": "Fm-3m", "property": "the elastic constants, and the bulk, shear and Young's moduli, in a hybrid", "method": {"name": "small strains in a hybrid, starting from the crystal as relaxed in PBE0", "program": "dft", "run_in": "PBE0", "as_run": ["The DFT code strained the relaxed crystal in PBE0. Its stresses are corrected for a coarse k-mesh by runs of r²SCAN. r²SCAN has next to no gap there, so that correction is rough. With unscreened exchange a metal's shear constants may be further off."], "in_general": "The crystal is strained slightly along each independent direction, in the hybrid that relaxed it and its own magnetic order. Each cell's atoms are relaxed on a coarse k-mesh, and r²SCAN's change of stress on a fine one corrects for that, except in a magnetic or correlated insulator, or where a strain nearly closes r²SCAN's gap. The moduli are Hill's means at 0 K. The DFT code relaxes the crystal and each strained cell's atoms, and gives the stresses. Our own scripts combine them and fit the constants."}, "caution": "Some of these results are doubtful; see the notes after them.", "values": {"bulk_modulus_in_GPa": 152, "shear_modulus_in_GPa": 101, "Young's_modulus_in_GPa": 248}, "structure": {"cell": {"a": 4.558}, "sites": [["Be", "8c", 0.25, 0.25, 0.25], ["B", "4a", 0, 0, 0]], "relaxed_in": "PBE0", "starting_structure": "a measured one from the Crystallography Open Database"}, "notes_on_the_results": {"notes": ["The DFT code strained the relaxed crystal in PBE0. Its stresses are corrected for a coarse k-mesh by runs of r²SCAN. r²SCAN has next to no gap there, so that correction is rough. With unscreened exchange a metal's shear constants may be further off.", "Elastic constants in GPa (atoms relaxed under strains of about 2%): C₁₁ = 244, C₁₂ = 105, C₄₄ = 130.", "A polycrystal, by Hill's mean: bulk modulus 152 GPa, shear modulus 101 GPa, Young's modulus 248 GPa, Poisson's ratio 0.23.", "With 1,331 k-points on the coarse mesh in place of 1,000, the bulk and shear moduli are 152 and 88.6 GPa, and single strains' stiffnesses move by up to 25%.", "Held at the hybrid's lattice and not its own, and with its atoms relaxed, r²SCAN gives a bulk modulus of 152 GPa and a shear modulus of 121 GPa."], "on_the_method": {"caveats": ["With 1,331 k-points on the coarse mesh in place of 1,000, the bulk and shear moduli are 152 and 88.6 GPa, and single strains' stiffnesses move by up to 25%."]}}, "run_times": {"this_calculation": ["r²SCAN relaxation in a fixed cell for the elastic constants (3 atoms, 23×23×23 k-mesh, 1 step): 3 s on 4 vCPUs (AMD EPYC).", "r²SCAN relaxation in a fixed cell for the elastic constants, 2 runs (3 atoms, 23×23×23 k-mesh, 3 steps): 9 s each on 16 vCPUs (Intel Xeon).", "PBE0 relaxation in a fixed cell for the elastic constants, 2 runs (3 atoms, 10×10×10 k-mesh): 23 s (3 steps) and 31 s (5 steps) on 16 vCPUs.", "r²SCAN single point for the elastic constants, 6 runs (3 atoms): from 2 s (10×10×10 k-mesh) to 9 s (23×23×23 k-mesh) on 4 vCPUs, summing to 28 s.", "PBE0 single point for the elastic constants, 2 runs (3 atoms, 11×11×11 k-mesh): 13 to 36 s each on 16 vCPUs.", "Together these used 34 vCPU-minutes."]}}